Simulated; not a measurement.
{"formula": "Ag7ScF12", "space_group": "R-3", "property": "Bader charges", "method": {"name": "r²SCAN, with Bader's analysis of the density", "program": "our DFT code", "known_error": "In our tests on over 100 crystals, our DFT code's and VASP's mean charges of an element differed by 0.01 e in the median, and by about 0.3 e at most, in perchlorates, where our DFT code's match a calculation with all the electrons."}, "notes": ["Sites are numbered by element in the order of the structure's list, and are given only where an element's atoms differ by 0.05 e or more.", "A Bader charge is not an oxidation state: in a salt it's usually smaller, and in an alloy it also counts how the atoms share the space.", "Our own script averages the atoms' charges, and gives any maximum of the density on a bond between two like atoms of a non-metal or metalloid to those atoms.", "Electrons between the atoms, as in an electride, count as an atom's unless the density has a maximum there.", "The remaining notes are on the crystal's structure and ground state.", "Without a U, r²SCAN can turn an insulating oxide or halide with moments into a metal.", "r²SCAN can give a metal moments that are too large, or that the real one lacks, and can choose the wrong order."], "caution": "The crystal's structure or ground state is in some doubt; see the notes after the results.", "structure": {"cell": {"a": 10.234, "c": 9.767}, "sites": [["Ag", "3a", 0, 0, 0], ["Ag", "18f", 0.0595, 0.4361, 0.8291], ["Sc", "3b", 0, 0, 0.5], ["F", "18f", 0.0348, 0.1811, 0.388], ["F", "18f", 0.1412, 0.6837, 0.774]], "relaxed_in": "r²SCAN", "starting_structure": "a calculated one from the Alexandria database"}, "values": {"mean_charges_e": {"Ag": 0.93, "Sc": 2.24, "F": -0.73}, "charges_of_unlike_sites_e": {"F1": -0.77, "F2": -0.7}, "mean_basin_volumes_Å3": {"Ag": 17.5, "Sc": 8.2, "F": 13.7}}, "ground_state": {"method": "r²SCAN", "program": "our DFT code", "energy_above_hull_meV_per_atom": 28, "magnetic_order": "ferromagnetic", "kind_of_order_is_decided_in_this_method": false}, "notes_on_the_results": {"notes": ["The remaining notes are on the crystal's structure and ground state.", "The crystal's relaxation moved far from the starting structure.", "The magnetic order is undecided, since the lowest states are too close to rank with confidence.", "The Ag ions lie on a symmetry axis and, by a rough count from the net moment, may have their d level partly filled, and no run started from a Jahn–Teller distortion that alternates from ion to ion. So r²SCAN could have missed a gap that needs such a distortion, or an order of the orbitals or charges.", "The ground state's Fermi level lies about 0.3 eV below a gap of about 1.5 eV, with 2 holes between them for every 20 atoms."]}, "run_times": {"this_property": ["Our DFT code, r²SCAN single point with Bader charges (20 atoms, 320 k-points, spin-polarised): 41 s on 16 vCPUs (AMD EPYC)."]}}